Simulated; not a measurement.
{"material": "amorphous B₀.₆Y₀.₄O₁.₂₉N₀.₁₄ on Si₃Ge", "family": "amorphous insulators on silicon, germanium and other cubic channels", "design": {"channel": "Si3Ge", "host": "B", "guest": "Y", "share": 0.4, "nitrogen": 0.1}, "what": "one periodic stack of amorphous B₀.₆Y₀.₄O₁.₂₉N₀.₁₄ and Si₃Ge(001), with two interfaces", "formula": "Y22B33Ge24N9O85Si64", "method": "A stack is periodic, with two abrupt interfaces on Si₃Ge(001), and has no native oxide, interlayer, hydrogen or fixed charge. The insulator has just enough extra anions to take the electrons of the faces' cut bonds. The channel is an unstrained, ordered cell of eight atoms, and not a random alloy. The insulator was melted and quenched between the faces by the learned potential PET-MAD, with every mass set to 25 u, under restraints that keep the channel whole, its back bonds free of anions, the anions apart and the film unpolarised. Then r²SCAN relaxed it for up to about eight steps at one k-point, with the channel's inner planes held, and lined up the two sides by the potentials at their atoms. The insulator's edges are medians over 6 cells of the glass alone, which PET-MAD quenched and r²SCAN relaxed. They are from PBE0 with 1/ε∞ of exact exchange, in one snapshot of PET-MAD's zero-point and 300 K vibrations. The channel's edges are HSE06's at r²SCAN's lattice, with the valence edge raised as spin–orbit coupling raises r²SCAN's. The code is our DFT code, but for the channel's lattice and spin–orbit shift and the glass's ε∞, which are VASP's.", "check_against_measurements": {"summary": "This method failed its check, against internal photoemission from one group on 12 channels and photoemission from seven groups on silicon. Between channels, a change in the insulator's conduction edge over the channel's valence edge was 0.68 eV off (root mean square), where 0.5 was allowed and predicting no change gives 0.70. A change of insulator was 0.69 eV off for electrons, against 0.64, and 0.87 for holes, against 0.92. Without silica, both were about twice as far off as predicting no change. Against internal photoemission, the conduction edges of insulators other than silica lay 0.5 eV too low on silicon, on average, and 0.5 eV too high on germanium. Barriers for holes were 0.7 eV too high on average, and Al₂O₃'s and HfO₂'s on silicon 0.9 to 2.3 eV too high. Nine of the alloy channels weren't compared, SiGe among them. The channel's gap, which the barrier for electrons subtracts, is unchecked, as are the density, the permittivity and the bonds.", "properties": {}}, "caveats": ["The potential feels no long-range field, and it sets where the ions near the interface end up, and so the interface's dipole. Melting eight pairs again in r²SCAN moved their mean barriers by up to 0.7 eV, and the standard errors leave that out.", "A stack has a gap if r²SCAN gives it over 0.3 eV at its one k-point. The others are averaged in, and the mean is unsound if they are the majority.", "By our own rule, a cell is partly crystallised if its cations' strongest Bragg peak is over half a perfect crystal's. Glassy ones have 0.15 to 0.4 of it, and some lie between.", "The hybrid's gaps of these glasses can miss those of real films by about 2 eV either way. Silica's is 9.9 eV against a measured 8.9 (Afanas'ev and Stesmans, 2000)."], "this_stack": {"electron_barrier_ev": 2.013, "hole_barrier_ev": 3.932, "r2scan_gap_at_one_k_point_ev": 1.185}, "mean_of_all_stacks": {"electron_barrier_ev": 2.409, "hole_barrier_ev": 3.536, "percent_with_a_gap": 90.0}, "partly_crystallised": false, "strongest_bragg_peak_of_the_cations": 0.13, "mean_atom_of_the_channel_faces": {"bonds_to_insulator_anions": 2.0, "bonds_to_insulator_cations": 0.0, "bonds_along_the_face": 0.0, "share_with_under_four_bonds": 0.0}, "largest_force_left_ev_angstrom": 0.18, "quench_ps": 13.8, "structure_from_learned_potential": {"lattice_angstrom": [[10.99, 0.0, 0.0], [0.0, 10.99, 0.0], [0.0, 0.0, 32.082]], "sites_fractional": [["Si", 0.9748, 0.9661, 0.4304], ["Si", 0.2955, 0.2657, 0.4312], ["Si", 0.983, 0.4937, 0.4327], ["Si", 0.276, 0.7795, 0.4293], ["Si", 0.4797, 0.9903, 0.4266], ["Si", 0.7869, 0.2744, 0.4306], ["Si", 0.4853, 0.4841, 0.4274], ["Si", 0.7736, 0.7588, 0.4243], ["Ge", 0.1309, 0.372, 0.3939], ["Si", 0.3822, 0.1296, 0.3826], ["Ge", 0.1239, 0.8722, 0.3864], ["Si", 0.376, 0.628, 0.3875], ["Ge", 0.6306, 0.3693, 0.3882], ["Si", 0.8832, 0.1241, 0.3889], ["Ge", 0.6229, 0.8726, 0.3875], ["Si", 0.8852, 0.6238, 0.3833], ["Si", 0.0059, 0.2498, 0.3455], ["Ge", 0.2484, 0.0033, 0.3425], ["Si", 0.0038, 0.7504, 0.3413], ["Ge", 0.2481, 0.5005, 0.345], ["Si", 0.5056, 0.2526, 0.3418], ["Ge", 0.7516, 0.0036, 0.3443], ["Si", 0.5002, 0.7481, 0.3431], ["Ge", 0.7501, 0.5008, 0.3428], ["Si", 0.1236, 0.1264, 0.2997], ["Si", 0.3764, 0.3736, 0.2997], ["Si", 0.1236, 0.6264, 0.2997], ["Si", 0.3764, 0.8736, 0.2997], ["Si", 0.6236, 0.1264, 0.2997], ["Si", 0.8764, 0.3736, 0.2997], ["Si", 0.6236, 0.6264, 0.2997], ["Si", 0.8764, 0.8736, 0.2997], ["Si", 0.9986, 0.0014, 0.2579], ["Si", 0.2514, 0.2486, 0.2579], ["Si", 0.9986, 0.5014, 0.2579], ["Si", 0.2514, 0.7486, 0.2579], ["Si", 0.4986, 0.0014, 0.2579], ["Si", 0.7514, 0.2486, 0.2579], ["Si", 0.4986, 0.5014, 0.2579], ["Si", 0.7514, 0.7486, 0.2579], ["Ge", 0.1236, 0.3736, 0.215], ["Si", 0.3764, 0.1264, 0.215], ["Ge", 0.1236, 0.8736, 0.215], ["Si", 0.3764, 0.6264, 0.215], ["Ge", 0.6236, 0.3736, 0.215], ["Si", 0.8764, 0.1264, 0.215], ["Ge", 0.6236, 0.8736, 0.215], ["Si", 0.8764, 0.6264, 0.215], ["Si", 0.9986, 0.2486, 0.1713], ["Ge", 0.2514, 0.0014, 0.1713], ["Si", 0.9986, 0.7486, 0.1713], ["Ge", 0.2514, 0.5014, 0.1713], ["Si", 0.4986, 0.2486, 0.1713], ["Ge", 0.7514, 0.0014, 0.1713], ["Si", 0.4986, 0.7486, 0.1713], ["Ge", 0.7514, 0.5014, 0.1713], ["Si", 0.1236, 0.1264, 0.1285], ["Si", 0.3764, 0.3736, 0.1285], ["Si", 0.1236, 0.6264, 0.1285], ["Si", 0.3764, 0.8736, 0.1285], ["Si", 0.6236, 0.1264, 0.1285], ["Si", 0.8764, 0.3736, 0.1285], ["Si", 0.6236, 0.6264, 0.1285], ["Si", 0.8764, 0.8736, 0.1285], ["Si", 0.0059, 0.9979, 0.0854], ["Si", 0.2601, 0.243, 0.0846], ["Si", 0.0031, 0.4971, 0.0858], ["Si", 0.2503, 0.7489, 0.0828], ["Si", 0.4945, 0.0034, 0.0881], ["Si", 0.7581, 0.2493, 0.0856], ["Si", 0.499, 0.4999, 0.0837], ["Si", 0.7569, 0.7426, 0.09], ["Ge", 0.1234, 0.3609, 0.0441], ["Si", 0.3868, 0.1193, 0.0384], ["Ge", 0.1247, 0.8753, 0.0368], ["Si", 0.3819, 0.6316, 0.0384], ["Ge", 0.6248, 0.3636, 0.041], ["Si", 0.9007, 0.1389, 0.0436], ["Ge", 0.6262, 0.8717, 0.0537], ["Si", 0.8819, 0.6296, 0.045], ["Si", 0.0439, 0.2218, 0.9912], ["Ge", 0.2482, 0.0122, 0.9904], ["Si", 0.9559, 0.7822, 0.9983], ["Ge", 0.2542, 0.4848, 0.001], ["Si", 0.5501, 0.1996, 0.9962], ["Ge", 0.7573, 0.0041, 0.0153], ["Si", 0.5375, 0.7475, 0.0033], ["Ge", 0.7391, 0.5203, 0.0012], ["O", 0.4798, 0.9866, 0.6382], ["Y", 0.5928, 0.8109, 0.665], ["B", 0.3882, 0.4904, 0.8404], ["B", 0.8792, 0.5965, 0.6084], ["B", 0.6782, 0.994, 0.5742], ["O", 0.5306, 0.0644, 0.4654], ["O", 0.2024, 0.9051, 0.5943], ["B", 0.968, 0.4177, 0.5802], ["O", 0.8389, 0.8993, 0.8852], ["B", 0.9654, 0.5933, 0.769], ["O", 0.2322, 0.728, 0.9416], ["O", 0.2623, 0.8791, 0.7751], ["Y", 0.201, 0.5952, 0.5223], ["B", 0.6429, 0.6114, 0.4881], ["O", 0.5421, 0.7434, 0.8303], ["N", 0.4637, 0.4327, 0.7603], ["O", 0.8842, 0.632, 0.7398], ["O", 0.3124, 0.406, 0.8165], ["B", 0.756, 0.2073, 0.8613], ["O", 0.8716, 0.1203, 0.6325], ["B", 0.2337, 0.1008, 0.6695], ["O", 0.6223, 0.6722, 0.8948], ["B", 0.1748, 0.6273, 0.9272], ["O", 0.1981, 0.6199, 0.6474], ["B", 0.8472, 0.5932, 0.8421], ["O", 0.8704, 0.6464, 0.8799], ["O", 0.63, 0.4259, 0.6976], ["N", 0.1351, 0.1166, 0.9726], ["N", 0.9491, 0.9942, 0.8282], ["O", 0.3238, 0.586, 0.8554], ["Y", 0.4353, 0.3447, 0.6931], ["Y", 0.7669, 0.7571, 0.9298], ["Y", 0.0131, 0.8016, 0.8652], ["O", 0.5189, 0.2695, 0.9521], ["O", 0.3198, 0.0184, 0.5218], ["O", 0.7413, 0.9514, 0.6094], ["N", 0.1328, 0.0705, 0.6981], ["O", 0.7481, 0.2255, 0.4752], ["B", 0.3642, 0.366, 0.7783], ["O", 0.2713, 0.1799, 0.4725], ["B", 0.3996, 0.3388, 0.5383], ["O", 0.936, 0.578, 0.6449], ["O", 0.3281, 0.2276, 0.5414], ["O", 0.8409, 0.881, 0.9854], ["B", 0.2454, 0.5053, 0.6577], ["O", 0.0706, 0.5353, 0.7627], ["O", 0.7546, 0.1019, 0.5665], ["B", 0.1664, 0.0257, 0.5954], ["Y", 0.7551, 0.1215, 0.698], ["O", 0.9381, 0.6228, 0.8125], ["Y", 0.1431, 0.5284, 0.8265], ["O", 0.3424, 0.7013, 0.5537], ["O", 0.3772, 0.8866, 0.4384], ["Y", 0.8809, 0.6418, 0.5255], ["Y", 0.6324, 0.4618, 0.8954], ["B", 0.8049, 0.0618, 0.6043], ["O", 0.877, 0.3907, 0.4398], ["O", 0.9813, 0.3191, 0.9607], ["O", 0.2064, 0.1072, 0.6267], ["O", 0.6809, 0.6128, 0.6669], ["O", 0.5492, 0.5602, 0.4662], ["B", 0.2439, 0.843, 0.9228], ["O", 0.6604, 0.6001, 0.5292], ["O", 0.7248, 0.925, 0.7056], ["Y", 0.1465, 0.9099, 0.5187], ["O", 0.7221, 0.7778, 0.7906], ["O", 0.9482, 0.0099, 0.7174], ["B", 0.4379, 0.8704, 0.9334], ["N", 0.9679, 0.3046, 0.6004], ["O", 0.8703, 0.8605, 0.4425], ["B", 0.6049, 0.5131, 0.6669], ["O", 0.3499, 0.3639, 0.9829], ["Y", 0.0682, 0.7447, 0.6169], ["Y", 0.6543, 0.3968, 0.792], ["B", 0.0349, 0.1083, 0.733], ["O", 0.8321, 0.3044, 0.6634], ["B", 0.8479, 0.9959, 0.8576], ["B", 0.4686, 0.0851, 0.664], ["Y", 0.2759, 0.6929, 0.7147], ["O", 0.9647, 0.2182, 0.7321], ["O", 0.7363, 0.6813, 0.4683], ["O", 0.9597, 0.7112, 0.9535], ["B", 0.0415, 0.9774, 0.6879], ["O", 0.2463, 0.4008, 0.6346], ["O", 0.4723, 0.4729, 0.9335], ["Y", 0.2894, 0.0719, 0.7515], ["O", 0.1067, 0.6181, 0.8914], ["B", 0.4435, 0.3743, 0.955], ["B", 0.4697, 0.5635, 0.7688], ["Y", 0.4951, 0.5813, 0.5754], ["Y", 0.4128, 0.8819, 0.5797], ["O", 0.5902, 0.6094, 0.7737], ["B", 0.5708, 0.1093, 0.7726], ["O", 0.1075, 0.0772, 0.5635], ["O", 0.6598, 0.1777, 0.7625], ["N", 0.4581, 0.8328, 0.8912], ["O", 0.8666, 0.7088, 0.5916], ["O", 0.3368, 0.4439, 0.5451], ["Y", 0.3388, 0.783, 0.8347], ["O", 0.5274, 0.8399, 0.9632], ["O", 0.011, 0.5588, 0.4774], ["O", 0.2186, 0.7455, 0.4744], ["O", 0.0177, 0.3963, 0.8582], ["O", 0.6622, 0.2801, 0.8506], ["O", 0.0336, 0.8874, 0.661], ["N", 0.9557, 0.229, 0.8085], ["Y", 0.829, 0.4862, 0.6958], ["O", 0.6497, 0.6587, 0.9872], ["O", 0.4285, 0.7759, 0.6948], ["B", 0.3083, 0.1357, 0.5109], ["O", 0.0707, 0.4578, 0.5594], ["O", 0.7566, 0.0838, 0.8579], ["Y", 0.6129, 0.1621, 0.5141], ["N", 0.3527, 0.123, 0.6842], ["O", 0.653, 0.0978, 0.9844], ["O", 0.8652, 0.4989, 0.5787], ["N", 0.3226, 0.927, 0.9457], ["O", 0.5195, 0.3276, 0.5341], ["O", 0.0753, 0.8047, 0.7463], ["O", 0.3717, 0.6372, 0.7737], ["O", 0.039, 0.9982, 0.4736], ["O", 0.063, 0.7326, 0.5444], ["Y", 0.8582, 0.834, 0.7462], ["O", 0.757, 0.5136, 0.8362], ["Y", 0.9718, 0.4788, 0.9245], ["B", 0.9469, 0.2988, 0.8481], ["O", 0.7785, 0.5033, 0.9465], ["O", 0.3035, 0.5004, 0.6959], ["B", 0.5458, 0.7506, 0.8753], ["O", 0.0833, 0.0808, 0.7742], ["O", 0.169, 0.525, 0.9527], ["O", 0.5816, 0.9759, 0.5515], ["O", 0.5678, 0.1573, 0.6753], ["O", 0.4784, 0.0461, 0.7798], ["B", 0.9941, 0.0974, 0.8068], ["B", 0.1527, 0.8153, 0.7781], ["O", 0.507, 0.4683, 0.8427], ["O", 0.1929, 0.8639, 0.8851], ["O", 0.514, 0.4868, 0.639], ["O", 0.5379, 0.7522, 0.6027], ["B", 0.6238, 0.7124, 0.7981], ["O", 0.1438, 0.7445, 0.8143], ["O", 0.3231, 0.2661, 0.7586], ["Y", 0.1694, 0.2893, 0.5862], ["B", 0.9232, 0.2798, 0.7677], ["B", 0.8923, 0.2564, 0.6311], ["O", 0.3866, 0.3809, 0.4458], ["O", 0.8418, 0.3716, 0.7602], ["O", 0.8607, 0.2673, 0.8773]]}, "structure_after_r2scan": {"lattice_angstrom": [[10.99, 0.0, 0.0], [0.0, 10.99, 0.0], [0.0, 0.0, 32.082]], "sites_fractional": [["Si", 0.9638, 0.9693, 0.429], ["Si", 0.287, 0.2637, 0.4302], ["Si", 0.9736, 0.488, 0.4309], ["Si", 0.2675, 0.7815, 0.4296], ["Si", 0.4714, 0.9915, 0.428], ["Si", 0.7694, 0.2783, 0.4319], ["Si", 0.4762, 0.483, 0.4264], ["Si", 0.7698, 0.7557, 0.4237], ["Ge", 0.124, 0.3695, 0.3933], ["Si", 0.3782, 0.1285, 0.3827], ["Ge", 0.1177, 0.8754, 0.3865], ["Si", 0.3679, 0.6289, 0.3879], ["Ge", 0.6232, 0.3731, 0.3871], ["Si", 0.8703, 0.1272, 0.3902], ["Ge", 0.6171, 0.8723, 0.3893], ["Si", 0.8817, 0.6226, 0.3827], ["Si", 0.9996, 0.2461, 0.3455], ["Ge", 0.2466, 0.002, 0.342], ["Si", 0.0023, 0.7492, 0.3411], ["Ge", 0.2454, 0.4984, 0.3446], ["Si", 0.5026, 0.2506, 0.3413], ["Ge", 0.7477, 0.0011, 0.3444], ["Si", 0.4975, 0.7469, 0.3436], ["Ge", 0.7486, 0.5001, 0.3418], ["Si", 0.1236, 0.1264, 0.2997], ["Si", 0.3764, 0.3736, 0.2997], ["Si", 0.1236, 0.6264, 0.2997], ["Si", 0.3764, 0.8736, 0.2997], ["Si", 0.6236, 0.1264, 0.2997], ["Si", 0.8764, 0.3736, 0.2997], ["Si", 0.6236, 0.6264, 0.2997], ["Si", 0.8764, 0.8736, 0.2997], ["Si", 0.9986, 0.0014, 0.2579], ["Si", 0.2514, 0.2486, 0.2579], ["Si", 0.9986, 0.5014, 0.2579], ["Si", 0.2514, 0.7486, 0.2579], ["Si", 0.4986, 0.0014, 0.2579], ["Si", 0.7514, 0.2486, 0.2579], ["Si", 0.4986, 0.5014, 0.2579], ["Si", 0.7514, 0.7486, 0.2579], ["Ge", 0.1236, 0.3736, 0.215], ["Si", 0.3764, 0.1264, 0.215], ["Ge", 0.1236, 0.8736, 0.215], ["Si", 0.3764, 0.6264, 0.215], ["Ge", 0.6236, 0.3736, 0.215], ["Si", 0.8764, 0.1264, 0.215], ["Ge", 0.6236, 0.8736, 0.215], ["Si", 0.8764, 0.6264, 0.215], ["Si", 0.9986, 0.2486, 0.1713], ["Ge", 0.2514, 0.0014, 0.1713], ["Si", 0.9986, 0.7486, 0.1713], ["Ge", 0.2514, 0.5014, 0.1713], ["Si", 0.4986, 0.2486, 0.1713], ["Ge", 0.7514, 0.0014, 0.1713], ["Si", 0.4986, 0.7486, 0.1713], ["Ge", 0.7514, 0.5014, 0.1713], ["Si", 0.1236, 0.1264, 0.1285], ["Si", 0.3764, 0.3736, 0.1285], ["Si", 0.1236, 0.6264, 0.1285], ["Si", 0.3764, 0.8736, 0.1285], ["Si", 0.6236, 0.1264, 0.1285], ["Si", 0.8764, 0.3736, 0.1285], ["Si", 0.6236, 0.6264, 0.1285], ["Si", 0.8764, 0.8736, 0.1285], ["Si", 0.0032, 0.9994, 0.0855], ["Si", 0.2578, 0.2457, 0.0851], ["Si", 0.0005, 0.4994, 0.0859], ["Si", 0.2464, 0.7507, 0.083], ["Si", 0.4917, 0.0056, 0.0885], ["Si", 0.7568, 0.2506, 0.0858], ["Si", 0.4974, 0.5012, 0.0837], ["Si", 0.7548, 0.7442, 0.0893], ["Ge", 0.1178, 0.3615, 0.0447], ["Si", 0.3834, 0.122, 0.0389], ["Ge", 0.1209, 0.8773, 0.0365], ["Si", 0.3772, 0.6336, 0.0385], ["Ge", 0.6234, 0.3657, 0.0411], ["Si", 0.8958, 0.1387, 0.0436], ["Ge", 0.6201, 0.8727, 0.0537], ["Si", 0.8815, 0.6326, 0.0433], ["Si", 0.0392, 0.2205, 0.9925], ["Ge", 0.2448, 0.0149, 0.9924], ["Si", 0.9495, 0.7895, 0.9968], ["Ge", 0.2473, 0.4872, 0.0031], ["Si", 0.5448, 0.2044, 0.9975], ["Ge", 0.7493, 0.0067, 0.0164], ["Si", 0.5315, 0.7494, 0.0034], ["Ge", 0.7355, 0.5231, 0.0019], ["O", 0.4379, 0.9799, 0.6383], ["Y", 0.5431, 0.8028, 0.6664], ["B", 0.3671, 0.4889, 0.8417], ["B", 0.8419, 0.5946, 0.6105], ["B", 0.6377, 0.0021, 0.5728], ["O", 0.5099, 0.0713, 0.4678], ["O", 0.1677, 0.905, 0.5931], ["B", 0.9182, 0.4136, 0.5833], ["O", 0.8206, 0.9049, 0.8906], ["B", 0.954, 0.5827, 0.7663], ["O", 0.2211, 0.7286, 0.9442], ["O", 0.2279, 0.8809, 0.7784], ["Y", 0.1772, 0.5917, 0.5191], ["B", 0.6349, 0.6102, 0.4867], ["O", 0.5257, 0.7458, 0.8286], ["N", 0.4346, 0.4304, 0.7608], ["O", 0.8712, 0.6132, 0.7363], ["O", 0.2897, 0.4044, 0.8184], ["B", 0.7365, 0.2124, 0.8646], ["O", 0.8399, 0.11, 0.6316], ["B", 0.1941, 0.0976, 0.6692], ["O", 0.6088, 0.6728, 0.8931], ["B", 0.1607, 0.6285, 0.9303], ["O", 0.1601, 0.6115, 0.6474], ["B", 0.8303, 0.5898, 0.84], ["O", 0.8585, 0.653, 0.8754], ["O", 0.5934, 0.4173, 0.6952], ["N", 0.1315, 0.1173, 0.9728], ["N", 0.9409, 0.0083, 0.8384], ["O", 0.3062, 0.5878, 0.8556], ["Y", 0.4033, 0.3356, 0.6947], ["Y", 0.7505, 0.7553, 0.9308], ["Y", 0.0005, 0.8124, 0.8745], ["O", 0.5125, 0.2754, 0.9533], ["O", 0.2904, 0.0064, 0.5184], ["O", 0.7065, 0.9493, 0.6049], ["N", 0.0935, 0.0659, 0.6981], ["O", 0.7134, 0.2424, 0.4765], ["B", 0.3377, 0.3631, 0.7799], ["O", 0.2526, 0.1806, 0.4717], ["B", 0.3667, 0.3357, 0.5361], ["O", 0.8969, 0.5813, 0.6476], ["O", 0.3522, 0.2042, 0.5367], ["O", 0.8305, 0.8835, 0.9863], ["B", 0.2093, 0.496, 0.655], ["O", 0.0698, 0.5445, 0.7603], ["O", 0.7093, 0.1151, 0.5687], ["B", 0.1359, 0.0275, 0.5938], ["Y", 0.7182, 0.11, 0.6986], ["O", 0.9209, 0.5953, 0.8089], ["Y", 0.1228, 0.5342, 0.8277], ["O", 0.3232, 0.6844, 0.5529], ["O", 0.3706, 0.8856, 0.4399], ["Y", 0.8694, 0.6151, 0.5262], ["Y", 0.6176, 0.4637, 0.8969], ["B", 0.7671, 0.0611, 0.6031], ["O", 0.866, 0.3894, 0.4422], ["O", 0.9734, 0.3151, 0.9613], ["O", 0.1664, 0.1062, 0.6266], ["O", 0.6427, 0.6105, 0.6694], ["O", 0.5401, 0.559, 0.4655], ["B", 0.2397, 0.8426, 0.9254], ["O", 0.6497, 0.6003, 0.5282], ["O", 0.6876, 0.9146, 0.7017], ["Y", 0.1177, 0.9052, 0.5164], ["O", 0.7021, 0.7688, 0.7854], ["O", 0.9122, 0.001, 0.7192], ["B", 0.4334, 0.8702, 0.9334], ["N", 0.9322, 0.2995, 0.602], ["O", 0.8647, 0.8589, 0.4417], ["B", 0.5685, 0.5094, 0.6662], ["O", 0.3384, 0.3648, 0.9832], ["Y", 0.0381, 0.7394, 0.616], ["Y", 0.626, 0.3947, 0.795], ["B", 0.9971, 0.1014, 0.7346], ["O", 0.796, 0.29, 0.6646], ["B", 0.8342, 0.005, 0.8648], ["B", 0.4285, 0.0782, 0.6643], ["Y", 0.2282, 0.673, 0.7167], ["O", 0.9235, 0.2085, 0.7336], ["O", 0.7321, 0.6747, 0.4673], ["O", 0.9549, 0.7316, 0.9495], ["B", 0.0052, 0.9697, 0.6892], ["O", 0.2058, 0.3967, 0.6296], ["O", 0.4589, 0.4776, 0.9347], ["Y", 0.2523, 0.0685, 0.7524], ["O", 0.0953, 0.6172, 0.8941], ["B", 0.4334, 0.3776, 0.9562], ["B", 0.4414, 0.5611, 0.7686], ["Y", 0.4828, 0.5782, 0.5736], ["Y", 0.3819, 0.8756, 0.5778], ["O", 0.5626, 0.6054, 0.7729], ["B", 0.5361, 0.0989, 0.7734], ["O", 0.0858, 0.0823, 0.5606], ["O", 0.6258, 0.1664, 0.7633], ["N", 0.4466, 0.8341, 0.8905], ["O", 0.8463, 0.7017, 0.5895], ["O", 0.2637, 0.4045, 0.5384], ["Y", 0.3184, 0.7855, 0.8358], ["O", 0.5279, 0.8371, 0.9613], ["O", 0.0071, 0.5535, 0.4754], ["O", 0.2049, 0.7476, 0.4744], ["O", 0.0057, 0.3944, 0.859], ["O", 0.6407, 0.2817, 0.853], ["O", 0.9965, 0.8737, 0.6645], ["N", 0.9293, 0.233, 0.8097], ["Y", 0.7916, 0.4739, 0.6952], ["O", 0.6418, 0.6577, 0.9878], ["O", 0.3744, 0.7671, 0.6937], ["B", 0.2974, 0.124, 0.5071], ["O", 0.0097, 0.4621, 0.5583], ["O", 0.7391, 0.0895, 0.8637], ["Y", 0.574, 0.1856, 0.5156], ["N", 0.3135, 0.1192, 0.684], ["O", 0.6462, 0.1017, 0.9852], ["O", 0.8126, 0.4901, 0.5856], ["N", 0.32, 0.9241, 0.9482], ["O", 0.4832, 0.3715, 0.5387], ["O", 0.0413, 0.8015, 0.7502], ["O", 0.3439, 0.6351, 0.7736], ["O", 0.0201, 0.0062, 0.4733], ["O", 0.0419, 0.725, 0.5432], ["Y", 0.8303, 0.8119, 0.7369], ["O", 0.7342, 0.5145, 0.8367], ["Y", 0.9624, 0.4715, 0.9249], ["B", 0.9268, 0.3034, 0.8491], ["O", 0.7713, 0.51, 0.946], ["O", 0.2684, 0.4853, 0.6932], ["B", 0.5328, 0.7518, 0.8738], ["O", 0.0499, 0.0781, 0.7751], ["O", 0.1522, 0.5281, 0.9565], ["O", 0.54, 0.9855, 0.5512], ["O", 0.5298, 0.147, 0.6762], ["O", 0.4431, 0.0365, 0.7803], ["B", 0.9716, 0.1026, 0.8108], ["B", 0.1193, 0.8159, 0.7819], ["O", 0.4856, 0.4646, 0.8443], ["O", 0.1893, 0.8646, 0.8876], ["O", 0.4817, 0.4868, 0.6369], ["O", 0.511, 0.7518, 0.6021], ["B", 0.6018, 0.7092, 0.7958], ["O", 0.1133, 0.7478, 0.8188], ["O", 0.2977, 0.2608, 0.7608], ["Y", 0.1289, 0.2897, 0.5803], ["B", 0.8891, 0.2754, 0.7689], ["B", 0.8581, 0.2453, 0.6321], ["O", 0.383, 0.3748, 0.4457], ["O", 0.8078, 0.3673, 0.7609], ["O", 0.8396, 0.2789, 0.879]]}, "definitions": "The barrier for holes is the channel's valence edge less the insulator's, and that for electrons is the insulator's conduction edge less the channel's. By our own rule, the glass's valence edge passes over one filled level for every 20 anions, which in oxides usually puts it 0.2 to 0.7 eV under the highest, and with nitrogen can put it further. Its conduction edge passes over up to as many empty levels that are spread over fewer than ten atoms.", "run_times": ["r²SCAN and HSE06 on the channel's crystal in our DFT code (8 atoms): 120 s on 16 vCPUs (Intel Xeon).", "melt, quench and vibrations of the glass with PET-MAD, 6 runs (114 atoms): 2,441 to 2,933 s each on 4 vCPUs (AMD EPYC).", "r²SCAN relaxation of the glass in our DFT code, 6 runs (114 atoms): 241 to 974 s each on 16 vCPUs (AMD EPYC, Intel Xeon).", "levels of the glass in our DFT code, once with HSE06 and twice with dielectric-dependent PBE0, 6 runs (114 atoms): 187 to 387 s each on 16 vCPUs (AMD EPYC, Intel Xeon).", "melt and quench of the insulator on the channel with PET-MAD, 10 runs (237 atoms): 617 to 4,186 s each on 16 vCPUs (AMD EPYC, Intel Xeon).", "r²SCAN relaxation of the stack in our DFT code, 10 runs (237 atoms): 182 to 443 s each on 16 vCPUs (AMD EPYC, Intel Xeon)."]}